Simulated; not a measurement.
{"formula": "TaRhIr2", "space_group": "P4/mmm", "property": "Mössbauer parameters", "of": {"nucleus": "193Ir"}, "method": {"name": "r²SCAN", "program": "dft", "known_error": "These runs use's own PAW data, which differ from the ground state's."}, "notes": ["Spin–orbit coupling is left out, which can move the gradients at and beside Ta and Ir. In our tests it moved some heavy elements' by next to nothing, and Bi's in Bi₂Se₃ by over half."], "values": {"sites": {"Ir": {"isomer_shift_mm_per_s": 0.69, "quadrupole_splitting_mm_per_s": 0.73, "Vzz_1e21_V_per_m2": 4.47, "asymmetry": 0.63, "Vzz_axis": "along c"}}}, "structure": {"cell": {"a": 3.896, "c": 3.869}, "sites": [["Ta", "1a", 0, 0, 0], ["Rh", "1c", 0.5, 0.5, 0], ["Ir", "2e", 0, 0.5, 0.5]], "relaxed_in": "r²SCAN", "starting_structure": "a calculated one from the Alexandria database"}, "ground_state": {"method": "r²SCAN", "program": "dft", "energy_above_hull_meV_per_atom": 0, "magnetic_order": "none"}, "notes_on_the_results": {"notes": ["The parameters are for atoms at rest. Velocities are for the γ ray of 73 keV. The splitting has the sign of eQVzz, for the ground level's tabulated quadrupole moment Q of +751 mb (Stone, IAEA, INDC(NDS)-0833, 2021).", "By Löwdin's projections in the DFT code, Ir's d orbitals hold 7.90 electrons, and dxy + dx²−y² − (dxz + dyz)/2 − dz² is −0.03, with z along the axis of Vzz. These counts move charge from anions to cations, so they compare only between sites with like neighbours, and to about 0.03 electron. A positive imbalance makes Vzz more positive, but uneven p orbitals, which aren't counted, often outweigh it.", "The isomer shift is against Ir metal, from the density at the nucleus by a straight line that is fitted to the measured shifts of 7 sites. So few sites make the known error itself unsure, and five of them are complex ions, which we calculated in salts of our own choice."]}, "run_times": {"this_property": ["r²SCAN single point with electric field gradients (4 atoms, 16,800 k-points): 66 s on 4 vCPUs (Intel Xeon).", "r²SCAN single point with electric field gradients on a coarser k-mesh as a check (4 atoms, 6,656 k-points): 67 s on 4 vCPUs (Intel Xeon).", "r²SCAN single point (4 atoms, 3,456 k-points): 19 s on 4 vCPUs (AMD EPYC).", "Together these used 10 vCPU-minutes."]}}